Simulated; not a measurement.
{"formula": "Ca3MnN4", "space_group": "Pnma", "property": "relaxed structure and formation energy", "method": {"name": "r²SCAN", "program": "dft", "known_error": "On magnetic metals in our tests, it missed measured formation enthalpies by 0.08 eV per atom and volumes by 2% on average. Its competing phases and elements may have used any of our builds. Put on one zero, their energies agreed within 0.13 meV per atom in nine of ten, but about one magnetic run in fifty ended in another state."}, "notes": ["A learned potential took the relaxation's first steps, and DFT finished it. No distortion of lower symmetry was looked for, except any that an order of spins or orbitals brings, so the crystal may be unstable against one.", "The hull is built from a list of measured and predicted phases of these elements, in the same method. Most of those were relaxed by a learned potential and then loosely by DFT, which in a few left the potential's cell as it was.", "In our tests the cohesive energies of 22 transition metals missed by 0.4 eV per atom on average, and a compound carries its elements' errors in proportion.", "The states at the Fermi level are averaged over about 0.1 eV.", "A label such as Ca1 counts that element's sites, in the structure's order.", "The formation energy is relative to fcc Ca, antiferromagnetic δ-Mn (lower in r²SCAN than its usual form) and N₂ molecules.", "Our list of phases has no other structure of this formula, so none was compared.", "r²SCAN can give a metal moments that are too large, or that the real one lacks, and can choose the wrong order."], "caution": "Some of these results are doubtful; see the notes after them.", "values": {"formation_energy_eV_per_atom": -0.935, "energy_above_hull_meV_per_atom": 31, "cohesive_energy_eV_per_atom": 4.51, "band_gap_eV": 0.0, "states_at_fermi_level_per_eV_per_atom": 0.27, "unenhanced_sommerfeld_coefficient_mJ_per_K2_per_mol_of_atoms": 0.63, "density_g_per_cm3": 3.59, "volume_Å3_per_atom": 13.37, "magnetic_order": "ferromagnetic", "kind_of_order_is_decided_in_this_method": true, "net_moment_μB_per_formula_unit": 1.0, "dimensions_of_bonding": 3, "is_polar": false, "nearest_neighbours_Å": {"Mn–N": 1.71, "Ca–N": 2.31}, "neighbours": {"Ca1": "7 N at 2.31 to 2.86 Å", "Ca2": "7 N at 2.45 to 2.84 Å [1 more N at 3.36 Å]", "Mn": "4 N (2 at 1.71, 1 at 1.72 and 1 at 1.75 Å) [MnN₄ tetrahedron, angles 107 to 116°]", "N1": "1 Mn at 1.75 Å and 5 Ca (1 at 2.31, 2 at 2.45 and 2 at 2.47 Å)", "N2": "1 Mn at 1.72 Å and 6 Ca at 2.44 to 2.86 Å", "N3": "1 Mn at 1.71 Å and 5 Ca at 2.50 to 2.79 Å"}, "shortest_distances_of_other_pairs_Å": {"Ca–Mn": 2.99, "Ca–Ca": 3.02}, "lowest_mixture_of_other_formulas": [{"formula": "Ca2MnN3", "space_group": "P-1", "share_of_atoms": 0.562, "formation_energy_eV_per_atom": -0.981, "structure_is_by_analogy": true}, {"formula": "Ca5MnN5", "space_group": "Pbcm", "share_of_atoms": 0.344, "formation_energy_eV_per_atom": -1.027, "structure_is_by_analogy": true}, {"formula": "CaN2", "space_group": "I4/mmm", "share_of_atoms": 0.094, "formation_energy_eV_per_atom": -0.648, "structure_is_from": "the Materials Project"}], "energy_above_that_mixture_meV_per_atom": 31}, "structure": {"cell": {"a": 7.02, "b": 8.268, "c": 7.37}, "sites": [["Ca", "4c", 0.1461, 0.25, 0.0547], ["Ca", "8d", 0.0572, 0.5436, 0.2825], ["Mn", "4c", 0.2154, 0.25, 0.509], ["N", "4c", 0.192, 0.25, 0.7449], ["N", "4c", 0.4921, 0.25, 0.0861], ["N", "8d", 0.1685, 0.5747, 0.953]], "relaxed_in": "r²SCAN", "before_relaxation": {"source": "a calculated one from the Alexandria database", "space_group": "Pnma", "cell": {"a": 7.046, "b": 8.385, "c": 7.427}, "sites": [["Ca", "4c", 0.1446, 0.25, 0.0542], ["Ca", "8d", 0.0583, 0.5445, 0.2819], ["Mn", "4c", 0.2143, 0.25, 0.5083], ["N", "4c", 0.1921, 0.25, 0.7455], ["N", "4c", 0.4892, 0.25, 0.0847], ["N", "8d", 0.1672, 0.5757, 0.9508]]}}, "notes_on_the_results": {"notes": ["Through its 7 N, Ca1 shares faces with 6 Ca, edges with 2 Ca and 1 Mn, and corners with 8 Ca and 5 Mn. Through its 7 N, Ca2 shares faces with 4 Ca, edges with 4 Ca and 3 Mn, and corners with 10 Ca and 1 Mn. Through its 4 N, Mn shares edges with 7 Ca, and corners with 7 Ca.", "Without a U, r²SCAN may turn an insulating nitride with moments into a metal: in our tests HSE06 opened a gap of over 0.3 eV in 12 of 40 such metals."]}, "run_times": {"relaxation_and_ground_state": ["The learned potential PET-OMat, first guess at the structure, which DFT may not use (32 atoms): 10 s on 4 vCPUs (AMD EPYC).", "r²SCAN single point (32 atoms, 24 k-points, spin-polarised): 40 s on 4 vCPUs (AMD EPYC).", "r²SCAN single point, 29 runs: from 10 s (32 atoms, 120 k-points, light settings) to 2.0 min (64 atoms, 120 k-points, spin-polarised) on 16 vCPUs (AMD EPYC), summing to 23 min.", "r²SCAN relaxation, 4 runs (spin-polarised): from 44 s (32 atoms, 96 k-points, 6 steps) to 2.8 min (64 atoms, 48 k-points, 6 steps) on 16 vCPUs (AMD EPYC), summing to 6.2 min.", "r²SCAN single point with band energies, 3 runs (32 atoms, 240 k-points, spin-polarised): from 50 s (bands at 19 k-points) to 79 s (bands at 126 k-points) on 16 vCPUs (AMD EPYC), summing to 3.4 min.", "Together these used 8.6 vCPU-hours."]}}